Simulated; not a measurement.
{"formula": "MgCdO2", "space_group": "Cm", "property": "Seebeck coefficient against doping and temperature", "of": {"carriers": "electrons"}, "method": {"name": "Boltzmann equation at a constant relaxation time, on HSE06's bands with spin–orbit coupling, as our own script fitted them to its levels and r²SCAN's", "program": "The DFT code and BoltzTraP2 26.3.1", "known_error": "In our only tests with gaps over 1 eV in r²SCAN, on three oxides and TiCoSb, whose gaps reach 2.2 eV, it fell short of all 14 measured coefficients, typically by a third."}, "notes": ["BoltzTraP2 interpolated the bands from 269 k-points that symmetry leaves distinct, and misses further points near the edges by about 1 meV.", "Each mass is that of one parabolic band with as many electrons and the same conductivity or Seebeck coefficient.", "The values without an axis are for grains of all orientations side by side. In so low a symmetry the axes are the conductivity's principal ones, which are found anew at each doping and temperature.", "While one sign of carrier conducts, the coefficient depends on how the relaxation time changes with energy, and not on its length. The second set of values has scattering in proportion to the density of states, which in doped crystals missed measurements by more, nearly always falling short, and sometimes had the wrong sign.", "The highest power factor is sought among the dopings of 10¹⁷ to 10²¹ per cm³ that give the coefficient the carriers' own sign, and leave the Fermi level within 0.5 eV of the gap.", "Doping only moves the Fermi level in the static crystal's bands, which is crude at 10²¹ per cm³. Phonon drag and polarons are left out, and whether the crystal can be so doped or so heated isn't calculated.", "The remaining notes are on the crystal's structure and ground state.", "The gap of an oxide of Zn, Cd, In or tetravalent Sn in r²SCAN is often half the real one."], "caution": "Some of these results are doubtful; see the notes after them.", "values": {"net_doping_per_cm3": [1e+18, 1e+19, 1e+20, 1e+21], "seebeck_coefficient_microvolt_per_K": {"300 K": [-338, -156, -43, null], "600 K": [-429, -237, -84, null], "900 K": [-483, -288, -119, null]}, "seebeck_coefficient_with_scattering_by_density_of_states_microvolt_per_K": {"300 K": [-290, -116, -24, null], "600 K": [-378, -189, -51, null], "900 K": [-431, -237, -77, null]}, "seebeck_coefficient_by_axis_microvolt_per_K": {"best conducting": {"300 K": [-339, -156, -44, null], "600 K": [-430, -237, -84, null], "900 K": [-484, -289, -119, null]}, "second": {"300 K": [-337, -155, -43, null], "600 K": [-428, -236, -83, null], "900 K": [-482, -287, -118, null]}, "third": {"300 K": [-339, -156, -44, null], "600 K": [-429, -237, -84, null], "900 K": [-484, -289, -120, null]}}, "conductivity_over_relaxation_time_1e18_per_ohm_m_s": {"300 K": [0.092, 0.91, 8.2, null], "600 K": [0.088, 0.88, 8.1, null], "900 K": [0.085, 0.84, 7.9, null]}, "conductivity_over_relaxation_time_by_axis_1e18_per_ohm_m_s": {"best conducting": {"300 K": [0.095, 0.94, 8.6, null], "600 K": [0.092, 0.91, 8.5, null], "900 K": [0.089, 0.88, 8.3, null]}, "second": {"300 K": [0.093, 0.91, 8.1, null], "600 K": [0.089, 0.87, 8.0, null], "900 K": [0.085, 0.84, 7.8, null]}, "third": {"300 K": [0.088, 0.87, 7.9, null], "600 K": [0.085, 0.84, 7.8, null], "900 K": [0.082, 0.81, 7.6, null]}}, "fermi_level_above_the_conduction_band_bottom_eV": {"300 K": [-0.04, 0.04, 0.24, null], "600 K": [-0.13, 0.0, 0.23, null], "900 K": [-0.24, -0.05, 0.22, null]}, "conductivity_mass_in_electron_masses": {"300 K": [0.31, 0.31, 0.34, null], "600 K": [0.32, 0.32, 0.35, null], "900 K": [0.33, 0.33, 0.36, null]}, "seebeck_mass_in_electron_masses": {"300 K": [0.3, 0.3, 0.31, null], "600 K": [0.3, 0.3, 0.32, null], "900 K": [0.31, 0.31, 0.32, null]}, "highest_power_factor_over_relaxation_time_1e10_W_per_m_K2_s": {"300 K": 2.2, "600 K": 6.2, "900 K": 11}, "doping_at_that_power_factor_per_cm3": {"300 K": 1e+19, "600 K": 4e+19, "900 K": 8e+19}, "seebeck_coefficient_at_that_power_factor_microvolt_per_K": {"300 K": -135, "600 K": -131, "900 K": -133}, "gap_of_these_bands_eV": 2.42}, "structure": {"cell": {"a": 11.229, "b": 3.363, "c": 5.952, "beta": 99.67}, "sites": [["Mg", "2a", 0, 0, 0], ["Mg", "2a", 0.2581, 0, 0.7583], ["Cd", "2a", 0.5074, 0, 0.5137], ["Cd", "2a", 0.7488, 0, 0.2342], ["O", "2a", 0.0811, 0, 0.7308], ["O", "2a", 0.3088, 0, 0.4593], ["O", "2a", 0.549, 0, 0.1668], ["O", "2a", 0.8222, 0, 0.9148]], "relaxed_in": "r²SCAN", "starting_structure": "a calculated one from the Alexandria database"}, "ground_state": {"method": "r²SCAN", "program": "dft", "energy_above_hull_meV_per_atom": 121, "magnetic_order": "none"}, "notes_on_the_results": {"notes": ["The bands are r²SCAN's, corrected by a fit to HSE06's own levels at 60 k-points. Near the edges the fit misses a point that is left out of it by about 2 meV, on average.", "The bands have a gap of 2.42 eV, against a gap of 1.46 eV in r²SCAN with spin–orbit coupling.", "Within 0.3 eV of their bottom, the conduction bands have minima at Γ (one valley).", "A null Seebeck coefficient at one doping is where the Fermi level would lie over 0.5 eV beyond the gap, which wasn't calculated.", "The remaining notes are on the crystal's structure and ground state.", "Another structure of this formula, one from OQMD in space group R-3m, lies 62 meV per atom below the crystal."]}, "run_times": {"this_property": ["r²SCAN+SOC single point with band energies, 4 runs (8 atoms, 80 k-points): from 7 s (bands at 13 k-points) to 13 s (bands at 137 k-points) on 16 vCPUs (AMD EPYC), summing to 42 s.", "r²SCAN+SOC single point with band energies (8 atoms, 80 k-points, bands at 10 k-points): 31 s on 4 vCPUs (Intel Xeon).", "Gaussian-process model of a hybrid's correction to the bands, 3 runs: 2 to 3 s each on 4 vCPUs (AMD EPYC), summing to 7 s.", "HSE06+SOC single point with band energies, 2 runs (8 atoms, 36 k-points, light settings): 2.2 min (bands at 20 k-points) and 2.5 min (bands at 27 k-points) on 16 vCPUs (Intel Xeon).", "BoltzTraP2, band interpolation and Boltzmann transport (8 atoms, 12 bands, 269 irreducible k-points): 14 s on 4 vCPUs (AMD EPYC).", "BoltzTraP2, band interpolation and search for valleys (8 atoms, 12 bands, 269 irreducible k-points): 8 s on 4 vCPUs (AMD EPYC).", "Together these used 92 vCPU-minutes."]}}